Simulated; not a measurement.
{"fragment": "C2H4", "formula": "C2H4", "covered_by": "N*, 16 in the cell, or 13.8 a nm²", "face": "Al₃Sc(111)", "about": "Part of a network of reactions for the thermal atomic layer deposition of Al3Sc on itself. The slab was cut from the crystal at rev-vdW-DF2's lattice (a = 4.094 Å), and is 7.3 Å thick, with its lowest 50% of atoms held and Al and Sc outermost. In rev-vdW-DF2 it had the lowest surface energy of 9 endings of 5 low-index faces that aren't polar, each in its smallest cell, at chemical potentials midway between those of the film's equilibria with its two neighbouring solids. In rev-vdW-DF2's tests of this slab with Cl, CO and an adatom, a finer k-mesh than the energies' moved an energy of adsorption by up to 0.03 eV (2.3%), a wider cell (where the site was the same) by 0.04 eV (2.8%), and more held layers by 0.11 eV (7.6%), where the percentages are of those energies' mean size.", "method": "Plane-wave PAW DFT in our DFT code. rev-vdW-DF2 made the structures and vibrations, from starts that learned potentials proposed, and r²SCAN+rVV10, optB88-vdW and RPBE are single points on those structures. optB88-vdW is close kin to rev-vdW-DF2, so their agreement shows little. RPBE has no dispersion, so it binds large fragments too weakly, to the slab and to each other. A star marks what is adsorbed. Energies are electronic, with no zero-point energy unless they say so. PET-MAD ran with D3 dispersion. The slab is Al48Sc16, with its lowest 32 atoms held, in a cell of 1.16 nm² by 25 Å, with a dipole correction. Its k-mesh is 2×2 shifted for structures and 3×3 shifted for energies, which are extrapolated from a Gaussian smearing of 0.2 eV. Each energy had a search for lower electronic states. rev-vdW-DF2's also tested for a magnet, and the other methods have spin only where it found one. In a bond or a structure the slab's atoms are marked (s) and the layer's (l), and z is from the slab's highest atom under the layer alone. Atoms count as bonded within 1.22 times the sum of their covalent radii plus 0.1 Å, and hollows of different stacking aren't told apart. Wavenumbers are with the slab held still, so by the reduced mass the stretch of a bond to one of its atoms is too low, by up to about half where that atom is much the lighter. The layer is held still too, so the stretch of a heavy atom's bond to one of its light atoms can be several times too low. The layer's copies are spectators, and whatever the equation names is added to them. Every structure has that same count, which stay whole on the slab but are arranged anew, and its energy is taken against the layer alone, as its own search arranged it, which needn't be the lowest way. What is added can squeeze the spectators into the rest of a small cell, which can cost more than on a wide face at this coverage. Only a metal atom that is added, bare or in a complex, may bond to spectators, and not if one of its ligands is their like. Any other bond to one counts as another species, and so as another step. Whether such a layer would form, or last at a process's temperature, isn't tested here.", "the_layer_alone_in_rev-vdW-DF2": {"copies_by_their_bonds": {"N to 2 Al and 1 Sc": 8, "N to 3 Al and 2 Sc": 4, "N to 3 Al and 1 Sc": 4}, "copies_under_a_slab_atom": 8, "it_rebuilds_the_face": "It moves atoms of the slab by up to about 1.2 Å."}, "known_errors": ["Against 9 binding energies of H, O and small molecules on Ru, Rh and Ir, derived from measurements, the mean absolute error was 0.33 eV (29% of the mean size) in rev-vdW-DF2, 0.49 (43%) in r²SCAN+rVV10, 0.33 (29%) in optB88-vdW and 0.29 (25%) in RPBE. In rev-vdW-DF2, all of them were too strong. RPBE's error is mostly that of NH₃ and two alkanes, which it binds too weakly or not at all. In rev-vdW-DF2, 7 differences between them of over 0.2 eV (0.61 on average) were 25% off, and 100% had the right sign. So rev-vdW-DF2 missed our pass mark (0.2 eV and 25%, with differences under 50% off and 85% right in sign). Trends between faces are barely tested. No measured case had a halogen, a precursor or a large ligand, or was on Mo or a compound.", "That check is of clean faces. Among spectators only two values were checked, water's binding among O on Ru and CO's barrier to burning among O on Rh (with 0.44 of a layer, against the measured 0.5), and the mean absolute error was 0.18 eV (20% of the mean size) in rev-vdW-DF2, 0.33 (37%) in r²SCAN+rVV10, 0.18 (21%) in optB88-vdW and 0.27 (30%) in RPBE. These are too few for a pass.", "A lower arrangement may exist. A fragment that is no step's reactant has seldom had such a start.", "Of 161 random states and tops on covered faces, a search twice as long from another seed found one lower by over 0.1 eV for 29 (18%), by 1.12 eV at most, and only a higher one for 25. It found one for 1 of the 2 that had none.", "In 14 random cases with no spin in the narrower cells, VASP's r²SCAN+rVV10 gave the saddles' heights over their two ends within 0.008 eV of this program's on average (1.0% of their mean size), and 0.04 eV at worst."], "search": "The learned potential PET-MAD relaxed 64 starts, and then 32 changes to the lowest. Some were set aside, as two spectators came within bonding distance (13 starts); one of the slab's atoms left its site (8 starts); it bonded to a spectator (3 starts). Another learned potential relaxed the lowest again. DFT relaxed 3 of the proposed structures.", "reaction": "C2H4(g) → C2H4*", "its_energy_eV": {"covered": {"rev-vdW-DF2": -1.53, "r²SCAN+rVV10": -2.04, "optB88-vdW": -1.58, "RPBE": -0.65, "range": "1.39 eV, 96% of their mean size (0.51 eV without RPBE)", "signs": "agree"}, "clean": {"rev-vdW-DF2": -0.99, "r²SCAN+rVV10": -1.14, "optB88-vdW": -0.96, "RPBE": -0.26}}, "rise_from_the_clean_face_eV": {"rev-vdW-DF2": -0.54, "r²SCAN+rVV10": -0.89, "optB88-vdW": -0.62, "RPBE": -0.39, "range": "0.50 eV, 82% of their mean size (0.35 eV without RPBE)", "signs": "agree"}, "in_rev-vdW-DF2": {"bonded": "C to 1 Al and 1 Sc (×2)", "bonded_on_the_clean_face": "C to 1 Al and 1 Sc (×2); H to 1 Sc", "bonds_to_the_slab_Å": {"C1–Al(s)": [2.04], "C1–Sc(s)": [2.37], "C4–Al(s)": [2.04], "C4–Sc(s)": [2.36]}, "own_bonds_Å": {"C1–H2": 1.1, "C1–H3": 1.11, "C1–C4": 1.56, "C4–H5": 1.1, "C4–H6": 1.11}, "bader_charge_e": -1.37, "bader_charges_e": {"C1": -0.74, "H2": 0.04, "H3": 0.02, "C4": -0.74, "H5": 0.04, "H6": 0.02}, "work_function_eV": {"the_layer_alone": 4.28, "with_it": 4.09}, "wavenumbers_cm-1": "116 236 270 440 477 507 545 872 951 1012 1070 1162 1375 1387 2912 2919 2961 2977", "to_the_nearest_spectators_Å": ["H6–N(l) 2.84", "C1–N(l) 3.17", "C4–N(l) 3.17"], "structure_Å": "C1 0.00 0.00 1.62; H2 0.39 -0.61 2.45; H3 0.46 0.99 1.78; C4 -1.56 0.01 1.62; H5 -1.97 -0.56 2.46; H6 -2.00 1.02 1.75; Sc(s) -0.78 0.96 -0.40; Al(s) 0.69 -1.31 0.22; Al(s) -2.24 -1.31 0.22; N(l) -0.79 2.93 0.03; N(l) 0.64 -0.23 -1.48; N(l) -2.21 -0.23 -1.48"}, "doubts": ["Some of these results are doubtful; see the notes after them."], "notes_on_the_results": {"doubts": ["C2H4*, with the layer, moves an atom of the slab by about 1.62 Å, so it doesn't simply lie on the face as that was cut.", "The layer itself may not last. In rev-vdW-DF2 a structure of it in which one of the slab's atoms left its site lay 0.34 eV lower, and was set aside."]}, "run_times": ["a search for a fragment's layers with the learned potential PET-MAD (84 atoms): 2,096 s on 16 vCPUs (AMD EPYC).", "anneals by molecular dynamics, and relaxations with a learned potential, and not DFT (80 atoms): 84 s on one shared H100.", "relaxations with a learned potential, and not DFT, 2 runs (80 to 86 atoms): 1 s each on one shared H100.", "rev-vdW-DF2 relaxation of a slab in our DFT code, 7 runs (80 to 86 atoms): 43 to 269 s each on 16 vCPUs (AMD EPYC, Intel Xeon).", "rev-vdW-DF2 single point on a slab in our DFT code, with a search for lower electronic states, 6 runs (80 to 86 atoms): 20 to 214 s each on 16 vCPUs (AMD EPYC, Intel Xeon).", "a search for a fragment's poses with the learned potential PET-MAD (70 atoms): 94 s on 16 vCPUs (AMD EPYC).", "a search for a fragment's poses among spectators with the learned potential PET-MAD (86 atoms): 547 s on 16 vCPUs (Intel Xeon).", "r²SCAN+rVV10 single point on a slab in our DFT code, with a search for lower electronic states, 3 runs (80 to 86 atoms): 107 to 124 s each on 16 vCPUs (AMD EPYC, Intel Xeon).", "optB88-vdW single point on a slab in our DFT code, with a search for lower electronic states, 3 runs (80 to 86 atoms): 27 to 71 s each on 16 vCPUs (AMD EPYC, Intel Xeon).", "RPBE single point on a slab in our DFT code, with a search for lower electronic states, 3 runs (80 to 86 atoms): 25 to 29 s each on 16 vCPUs (AMD EPYC, Intel Xeon).", "rev-vdW-DF2 force constants of an adsorbate by finite differences in our DFT code (86 atoms): 367 s on 16 vCPUs (AMD EPYC)."]}